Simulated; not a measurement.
{"subject": "Diffusion of one Rh adatom at a close-packed step of Al(100)", "series": ["Adatoms at a close-packed step of Al(100), in which the adatom changes", "Rh adatoms at a close-packed step of metals' fcc (100) faces, in which the substrate's metal changes"], "substrate": "The cell has Al₈₀ and one adatom, in 11.28 × 12.93 Å at 84°, and is 23.8 Å high. It was cut from the fcc crystal (a = 3.990 Å in r²SCAN+rVV10), with close-packed rows along x, and its lowest 40 atoms are held. The slab is the vicinal (9 1 1) face, whose straight steps have no kinks and lie only four or five rows apart. The clean slab was relaxed in each semilocal method, also from one random shake, which found nothing lower by over 0.02 eV. No other reconstruction was tried, whatever the real face does.", "method": {"r²SCAN+rVV10": "Plane-wave PAW in the DFT code, with a cutoff of 450 eV (the middle of a smooth one), 3 × 3 k-points centred on Γ, Gaussian smearing of 0.15 eV extrapolated to zero, and a dipole correction. Sites and saddles were run without spin, unless a test of each found a lower magnetic state. Each site and saddle is converged to 0.03 eV/Å on DFT's own forces, and each saddle's DFT curvature along its path is negative or nearly zero, unless a doubt says otherwise. Forces had an SCF tolerance of 1e-6 eV an atom, which is looser than the default. Each energy had the default, and the program's search for lower electronic states.", "PBEsol": "Converged in the same way at its own lattice constant (+0.6%), with a cutoff of 420 eV. r²SCAN+rVV10's points didn't give its barriers, so it had a search of its own, from those paths.", "RPBE": "Converged in the same way at its own lattice constant (+1.9%), with a cutoff of 420 eV. r²SCAN+rVV10's points didn't give its barriers, so it had a search of its own, from those paths.", "search": "The learned potential PET-MAD-S v1.6.0, corrected to this case's 35 r²SCAN+rVV10 points, proposed the structures. From 20 unlike places it found 2 sites and traced 3 paths between sites, and 1 exchange with one surface atom, of which DFT followed the lowest if it came within about 0.6 eV of the hops. Every energy here is DFT's, but which sites a saddle joins, and the stability of each point in other directions, rest on that corrected potential.", "left_out": "The energies have no zero-point or thermal part, and no spin–orbit coupling. The cell is neutral, and the surface has no defects but those named."}, "known_errors": ["Against 5 measured barriers along steps, r²SCAN+rVV10's median error is 35% (0.27 eV), and against 10 measured Ehrlich–Schwoebel barriers it is 0.15 eV (120% of their mean size), with 0.68 eV the worst. PBEsol's are 39% and 136%, and RPBE's 30% and 98%. Always guessing the median measured value would err by 18% and 0.05 eV (44%), so both miss our marks. It was noticed afterwards that one measured descent probably counts from a trap at the step's brink. Counted so, r²SCAN+rVV10's median error falls to 0.10 eV (85%), which still misses. Real steps have kinks, at which descent can be easier. On flat faces, mostly of metals, r²SCAN+rVV10's barriers have a median error of 26% against 87 measurements, which misses our mark of 20%.", "Against 26 measured adsorption energies of metal atoms, nearly all on metals, r²SCAN+rVV10's median error is 26% (0.53 eV; always guessing the measured median gives 15%), and it binds too strongly in 21. That misses our mark of 10%.", "A harder search from other starts, begun on another potential, was made for 7 random cases of this sort (1 slower one had not ended, and may do worse). It changed none of 27 barriers by over 0.03 eV, and 1 more had a value in only one of the searches. Rearranged structures are only met by chance, and it met one over 0.1 eV below the usual search's lowest in none of those cases.", "In 4 random cases at steps, one more layer with a finer k-mesh and more vacuum changed barriers by a mean of 0.02 eV (4% of their mean size) and at most 0.05 eV, and adsorption energies by a mean of 0.01 eV (1% or less of their mean size) and at most 0.01 eV. It changed one case's Ehrlich–Schwoebel barriers by more, from +0.09 to -0.06 eV by a hop, and from -0.07 to -0.16 by exchange. Wider terraces weren't tried. "], "meanings": "An adsorption energy is from the clean slab and the free atom, and is negative where the atom binds. The terrace's hop runs along the step, between the first and second rows behind the edge's own. A barrier for descending counts from the lowest site at the brink, or from the terrace's if the brink has none. An Ehrlich–Schwoebel barrier is the descent's saddle less that of the terrace's hop. In an exchange the adatom takes the place of an atom of the edge, and pushes it out to the step's foot. Exchange on the terrace and along the foot isn't covered, though on some (100) faces it is the terrace's easier move.", "doubts": ["Some of these results are doubtful; see the notes after them."], "energies_eV": {"adsorption energy at the step's foot": {"r²SCAN+rVV10": -6.758, "PBEsol": -7.672, "RPBE": -6.175}, "adsorption energy in the rearranged structure": {"r²SCAN+rVV10": -6.981}}, "not_found": ["r²SCAN+rVV10 has no barrier for hopping on the terrace, as its search found no stable site or no path for that.", "PBEsol has no barrier for hopping on the terrace, as its search found no stable site or no path for that.", "RPBE has no barrier for hopping on the terrace, as its search found no stable site or no path for that.", "PBEsol has no barrier for descending by a hop, as its search found no stable site or no path for that.", "RPBE has no barrier for descending by a hop, as its search found no stable site or no path for that.", "The barrier for descending by a hop isn't given in r²SCAN+rVV10, as its search lost a lower site.", "The barrier for descending by exchange isn't given in r²SCAN+rVV10, as its search lost a lower site."], "agreement_between_methods": ["The barrier for hopping along the step's foot spans 0.097 eV among these 3 methods, or 14% of their mean size.", "The adsorption energy at the step's foot spans 1.497 eV among these 3 methods, or 22% of their mean size.", "They agree on the sign of each energy that more than one of them gives."], "rates_per_second": {"about": "At 25, 100, 250 and 400 °C, for crossing one copy of that saddle from the site that its barrier counts from, by transition-state theory with no tunnelling or recrossing. The prefactors haven't been checked against measurements, and an error of 0.1 eV in a barrier changes a rate 49-fold at 25 °C and 5.6-fold at 400 °C.", "hopping along the step's foot": {"prefactor": "6.2e12, 7.8e12, 1.1e13, 1.4e13 (assumed to be kT/h, so these rates may be tenfold off or more)", "r²SCAN+rVV10": "4.5e0, 1.6e3, 1.3e6, 5.9e7", "PBEsol": "2.2e0, 8.6e2, 8.7e5, 4.3e7", "RPBE": "9.4e1, 1.8e4, 7.4e6, 2.3e8", "fastest_over_slowest": "44, 20, 8.6, 5.3"}}, "sites_and_saddles_in_r²SCAN+rVV10": {"high site at the brink, away from its hollow": {"nearest_neighbours_A": "1 Al at 2.28, 1 Al at 2.47, 1 Al at 2.49, 1 Al at 2.64, 1 Al at 2.70", "distance_beyond_the_edge's_row_A": -2.0, "height_over_the_edge's_row_A": 1.18, "most_displaced_atom_of_the_slab": "Al, by 1.21 Å, with its neighbours 1 Al at 2.62, 1 Rh at 2.70, 1 Al at 2.81, 1 Al at 2.93, 1 Al at 2.96 Å", "adatom's_Hirshfeld_moment_muB": 0.0, "change_in_the_work_function_eV": -0.08, "atoms_around_the_adatom_A": "Rh 0.00 0.00 0.00; Al -0.51 -0.15 -2.22; Al 2.01 -0.92 -1.11; Al -1.01 2.13 -0.79; Al 1.76 1.81 -0.76; Al -2.59 -0.44 -0.64; Al -0.55 -2.51 -1.02; Al 0.76 1.65 -3.30; Al 0.73 -1.86 -3.56; Al -2.41 1.33 -3.12"}, "saddle of the descent by a hop, whose barrier isn't given": {"nearest_neighbours_A": "1 Al at 2.26, 1 Al at 2.27, 1 Al at 2.43", "distance_beyond_the_edge's_row_A": 0.18, "height_over_the_edge's_row_A": 1.29, "most_displaced_atom_of_the_slab": "Al, by 1.35 Å, with its neighbours 1 Rh at 2.43 Å", "adatom's_Hirshfeld_moment_muB": 0.0, "change_in_the_work_function_eV": -0.09, "adatom's_rough_share_of_the_motion_along_the_path": 0.76, "atoms_around_the_adatom_A": "Rh 0.00 0.00 0.00; Al 1.86 -0.02 -1.28; Al -1.89 -0.14 -1.24; Al -0.08 1.86 -1.56; Al 1.37 -2.67 -1.63; Al -0.02 -0.87 -3.36; Al -1.40 -2.78 -1.65"}, "saddle of the descent by exchange, whose barrier isn't given": {"nearest_neighbours_A": "1 Al at 2.27, 2 Al at 2.47, 1 Al at 2.62, 1 Al at 2.73", "distance_beyond_the_edge's_row_A": -1.96, "height_over_the_edge's_row_A": 1.19, "most_displaced_atom_of_the_slab": "Al, by 1.21 Å, with its neighbours 1 Al at 2.61, 1 Rh at 2.73, 1 Al at 2.82, 1 Al at 2.96, 1 Al at 2.97 Å", "adatom's_Hirshfeld_moment_muB": 0.0, "change_in_the_work_function_eV": -0.08, "adatom's_rough_share_of_the_motion_along_the_path": 0.12, "atoms_around_the_adatom_A": "Rh 0.00 0.00 0.00; Al -0.53 -0.21 -2.20; Al 1.98 -0.95 -1.13; Al -1.01 2.10 -0.82; Al 1.76 1.78 -0.78; Al -2.60 -0.49 -0.65; Al -0.61 -2.64 -1.14; Al 0.73 1.59 -3.32; Al 0.72 -1.87 -3.59; Al -2.41 1.29 -3.14"}, "site at the step's foot": {"nearest_neighbours_A": "1 Al at 2.37, 1 Al at 2.38, 2 Al at 2.49, 1 Al at 2.60", "distance_beyond_the_edge's_row_A": 2.72, "height_over_the_edge's_row_A": -0.59, "most_displaced_atom_of_the_slab": "Al, by 0.19 Å", "adatom's_Hirshfeld_moment_muB": 0.0, "change_in_the_work_function_eV": 0.01, "atoms_around_the_adatom_A": "Rh 0.00 0.00 0.00; Al 1.51 -0.99 -1.54; Al -1.52 -0.99 -1.54; Al -1.42 1.79 -0.99; Al 1.41 1.80 -1.00; Al 0.00 -2.59 0.22; Al -0.01 0.76 -3.30; Al -2.85 -2.77 0.17; Al 2.85 -2.78 0.17"}, "saddle along the step's foot": {"nearest_neighbours_A": "1 Al at 2.25, 2 Al at 2.44, 1 Al at 2.64", "distance_beyond_the_edge's_row_A": 2.03, "height_over_the_edge's_row_A": -0.18, "most_displaced_atom_of_the_slab": "Al, by 0.50 Å", "adatom's_Hirshfeld_moment_muB": 0.0, "change_in_the_work_function_eV": -0.01, "adatom's_rough_share_of_the_motion_along_the_path": 0.45, "atoms_around_the_adatom_A": "Rh 0.00 0.00 0.00; Al 0.00 -0.32 -2.22; Al 1.43 -1.97 -0.04; Al -1.42 -1.98 -0.05; Al -0.01 2.31 -1.27; Al 2.76 -0.10 -1.61; Al -2.77 -0.11 -1.62; Al 0.00 -3.08 -2.35; Al -2.83 2.63 -1.37; Al 2.83 2.64 -1.37"}, "rearranged structure": {"nearest_neighbours_A": "1 Al at 2.46, 1 Al at 2.47, 1 Al at 2.50, 1 Al at 2.53, 1 Al at 2.54, 1 Al at 2.67, 1 Al at 2.78", "distance_beyond_the_edge's_row_A": -0.02, "height_over_the_edge's_row_A": -0.52, "most_displaced_atom_of_the_slab": "Al, by 2.12 Å, with its neighbours 1 Rh at 2.50, 1 Al at 2.56, 1 Al at 2.57, 1 Al at 2.72 Å", "adatom's_Hirshfeld_moment_muB": 0.0, "change_in_the_work_function_eV": -0.08, "atoms_around_the_adatom_A": "Rh 0.00 0.00 0.00; Al -1.47 -1.10 -1.64; Al 1.39 -1.07 -1.74; Al -1.22 -1.34 1.72; Al 1.37 1.83 -1.09; Al -1.43 1.80 -1.09; Al 2.62 -0.10 0.49; Al 0.14 -2.77 0.09; Al -2.95 0.07 0.46; Al -0.04 0.72 -3.39; Al 2.88 -2.83 0.11; Al -2.88 -2.86 0.19"}}, "clean_surface": {"work_function_eV": {"r²SCAN+rVV10": 4.39, "PBEsol": 4.31, "RPBE": 4.2}}, "free_atom": {"moment_muB": {"r²SCAN+rVV10": 3.0, "PBEsol": 3.0, "RPBE": 3.0}}, "notes_on_the_results": {"doubts": ["The search met a structure in which the atom has gone beneath the surface, or displaced or reacted with its atoms, and which is 0.22 eV lower in r²SCAN+rVV10, 0.25 eV lower in PBEsol and 0.17 eV lower in RPBE. So any barriers are those of a metastable adatom, and the barrier to that structure, which wasn't calculated, may be lower."]}, "run_times": ["r²SCAN+rVV10 relaxation of a bulk metal in the DFT code (1 atoms): 7 s on 8 vCPUs (AMD EPYC).", "r²SCAN+rVV10 relaxation of a clean slab (80 atoms): 227 s on 16 vCPUs (Intel Xeon 6975P-C).", "search for sites and paths on the learned potential PET-MAD-S v1.6.0 (81 atoms): 500 s on 8 vCPUs (AMD EPYC).", "r²SCAN+rVV10 single points that steer the search in the DFT code, 9 runs (81 atoms): 11 to 36 s each on one H100.", "search for sites and paths on the learned potential PET-MAD-S v1.6.0, corrected to the DFT points so far, 11 runs (81 atoms): 104 to 1,100 s each on 8 vCPUs (AMD EPYC, Intel Xeon).", "r²SCAN+rVV10 points that settle a minimum, and its search for lower states, in the DFT code, 3 runs (81 atoms): 29 to 39 s each on one H100.", "r²SCAN+rVV10 points that settle a saddle, and its search for lower states, in the DFT code, 3 runs (81 atoms): 30 to 70 s each on one H100.", "r²SCAN+rVV10 single point of a clean slab, with the search for lower states, in the DFT code (80 atoms): 194 s on 16 vCPUs (Intel Xeon).", "r²SCAN+rVV10 states of a free atom in the DFT code (1 atoms): 35 s on 8 vCPUs (AMD EPYC).", "r²SCAN+rVV10 single points for the adatom's vibrations in the DFT code, 2 runs (81 atoms): 16 to 27 s each on one H100.", "PBEsol relaxation of a bulk metal in the DFT code (1 atoms): 5 s on 8 vCPUs (AMD EPYC).", "PBEsol relaxation of a clean slab, 2 runs (80 atoms): 22 to 77 s each on 16 vCPUs (Intel Xeon).", "PBEsol single point of a clean slab, with the search for lower states, in the DFT code (80 atoms): 128 s on 16 vCPUs (Intel Xeon).", "PBEsol states of a free atom in the DFT code (1 atoms): 15 s on 8 vCPUs (AMD EPYC).", "PBEsol points that settle a minimum, and its search for lower states, in the DFT code, 4 runs (81 atoms): 20 to 38 s each on one H100.", "PBEsol points that settle a saddle, and its search for lower states, in the DFT code, 3 runs (81 atoms): 27 to 65 s each on one H100.", "PBEsol single points that steer the search in the DFT code (81 atoms): 22 s on one H100.", "RPBE relaxation of a bulk metal in the DFT code (1 atoms): 6 s on 8 vCPUs (AMD EPYC).", "RPBE relaxation of a clean slab, 2 runs (80 atoms): 27 to 114 s each on 16 vCPUs (Intel Xeon, Intel Xeon 6975P-C).", "RPBE single point of a clean slab, with the search for lower states, in the DFT code (80 atoms): 258 s on 16 vCPUs (AMD EPYC 9755).", "RPBE states of a free atom in the DFT code (1 atoms): 13 s on 8 vCPUs (AMD EPYC).", "RPBE points that settle a minimum, and its search for lower states, in the DFT code, 3 runs (81 atoms): 32 to 42 s each on one H100.", "RPBE points that settle a saddle, and its search for lower states, in the DFT code, 3 runs (81 atoms): 27 to 43 s each on one H100.", "RPBE single points that steer the search in the DFT code (81 atoms): 14 s on one H100."]}